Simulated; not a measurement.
{"formula": "TiFeIrAl", "space_group": "F-43m", "property": "Bader charges", "method": {"name": "r²SCAN, with Bader's analysis of the density", "program": "our DFT code", "known_error": "In our tests on over 100 crystals, our DFT code's and VASP's mean charges of an element differed by 0.01 e in the median, and by about 0.3 e at most, in perchlorates, where our DFT code's match a calculation with all the electrons."}, "notes": ["A Bader charge is not an oxidation state: in a salt it's usually smaller, and in an alloy it also counts how the atoms share the space.", "Our own script averages the atoms' charges, and gives any maximum of the density on a bond between two like atoms of a non-metal or metalloid to those atoms.", "The values leave out spin–orbit coupling.", "The remaining notes are on the crystal's structure and ground state.", "In an intermetallic compound, boride, carbide or silicide of a transition metal, the gap in r²SCAN can be too wide as well as too narrow."], "structure": {"cell": {"a": 5.946}, "sites": [["Ti", "4a", 0, 0, 0], ["Fe", "4c", 0.25, 0.25, 0.25], ["Ir", "4d", 0.75, 0.75, 0.75], ["Al", "4b", 0.5, 0.5, 0.5]], "relaxed_in": "r²SCAN", "starting_structure": "a calculated one from the Open Quantum Materials Database"}, "values": {"mean_charges_e": {"Ti": 1.5, "Fe": -0.64, "Ir": -2.91, "Al": 2.05}, "mean_basin_volumes_Å3": {"Ti": 8.6, "Fe": 14.1, "Ir": 24.9, "Al": 5.0}}, "ground_state": {"method": "r²SCAN", "program": "our DFT code", "energy_above_hull_meV_per_atom": 0, "magnetic_order": "none"}, "run_times": {"this_property": ["Our DFT code, r²SCAN single point with Bader charges (4 atoms, 9×9×9 k-mesh): 7 s on 4 vCPUs (AMD EPYC)."]}}